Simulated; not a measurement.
{"formula": "Pt2B", "space_group": "Pnma", "property": "electric field gradients and quadrupole couplings", "method": {"name": "r²SCAN", "program": "dft", "known_error": "These runs use's own PAW data, which differ from the ground state's."}, "notes": ["The gradients are for atoms at rest. Vzz is the tensor's principal value of largest size. A coupling is the size of eQVzz/h, for the isotope's tabulated quadrupole moment Q (Stone, IAEA, INDC(NDS)-0833, 2021). A site's number counts its element's sites in the structure's order.", "Spin–orbit coupling is left out, which can move the gradients at and beside Pt. In our tests it moved some heavy elements' by next to nothing, and Bi's in Bi₂Se₃ by over half."], "caution": "Some of these results are doubtful; see the notes after them.", "structure": {"cell": {"a": 5.423, "b": 4.02, "c": 7.391}, "sites": [["Pt", "4c", 0.0255, 0.25, 0.1281], ["Pt", "4c", 0.4429, 0.25, 0.8845], ["B", "4c", 0.3176, 0.25, 0.6148]], "relaxed_in": "r²SCAN", "starting_structure": "a calculated one from the Alexandria database"}, "values": {"sites": {"Pt1": {"Vzz_1e21_V_per_m2": 17.1, "asymmetry": 0.18, "Vzz_axis": "along a"}, "Pt2": {"Vzz_1e21_V_per_m2": 16.3, "asymmetry": 0.14, "Vzz_axis": "at 15° to its shortest bond (to B)"}, "B": {"Vzz_1e21_V_per_m2": -0.64, "asymmetry": 0.54, "isotope": "11B", "quadrupole_coupling_size_MHz": 0.63, "highest_NQR_line_MHz": 0.33}}}, "ground_state": {"method": "r²SCAN", "program": "dft", "energy_above_hull_meV_per_atom": 70, "magnetic_order": "none"}, "notes_on_the_results": {"notes": ["By Löwdin's projections in the DFT code, Pt1's d orbitals hold 8.86 electrons, and dxy + dx²−y² − (dxz + dyz)/2 − dz² is −0.19, with z along the axis of Vzz; Pt2's d orbitals hold 8.86 electrons, and dxy + dx²−y² − (dxz + dyz)/2 − dz² is +0.13, with z along the axis of Vzz. These counts move charge from anions to cations, so they compare only between sites with like neighbours, and to about 0.03 electron. A positive imbalance makes Vzz more positive, but uneven p orbitals, which aren't counted, often outweigh it.", "The gradient at Pt1 and Pt2 is what is left of large parts that cancel.", "At B, a coarser mesh of k-points may change the gradient by up to a quarter, or by 0.04 × 10²¹ V/m² where it is small.", "We haven't compared a gradient at Pt1 and Pt2 with measurement, so the known error doesn't cover it.", "The remaining notes are on the crystal's structure and ground state.", "The crystal lies 70 meV per atom above another structure of this formula, one built by analogy with a form of Pd₂B, in space group Pnnm."]}, "run_times": {"this_property": ["r²SCAN single point with electric field gradients (12 atoms, 1,188 k-points): 33 s on 4 vCPUs (Intel Xeon).", "r²SCAN single point with electric field gradients on a coarser k-mesh as a check (12 atoms, 540 k-points): 24 s on 4 vCPUs (Intel Xeon).", "r²SCAN single point (12 atoms, 540 k-points): 57 s on 4 vCPUs (Intel Xeon).", "Together these used 7.6 vCPU-minutes."]}}